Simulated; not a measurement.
{"formula": "ZrO", "space_group": "P-62m", "property": "surface energy and work function", "of": {"face": "(1 0 -1 0)", "termination": "O, with Zr at 0.33 Å beneath it as cut"}, "method": {"name": "r²SCAN on a slab", "program": "dft", "known_error": "In our r²SCAN tests, work functions were 0.2 eV too low on average and up to 0.7 (37 faces of 16 crystals), and five elements' mean surface energies within 21% of measurement; compounds' are untested."}, "notes": ["The surface stress is rough: in our test on one face of a metal, it went from 0.8 to 1.9 N/m with the mesh and the thickness.", "The cut breaks 23.7 Zr–O (2.26 Å) and 11.9 Zr–Zr (3.05 Å) bonds per nm², for the two new faces together.", "The slab is bare and stoichiometric. A learned potential (PET-OMat) chose its cut and starting positions, from which r²SCAN relaxed it. A reconstruction may have been missed, and no other thickness was tried."], "caution": "The crystal's structure or ground state is in some doubt; see the notes after the results.", "values": {"surface_energy_J_per_m2": 2.09, "work_function_eV": 3.43, "tensile_surface_stress_averaged_over_directions_N_per_m": -1.1, "outer_atoms_move_out_from_slab_middle_A": {"O": 0.07}}, "structure": {"cell": {"a": 5.285, "c": 3.192}, "sites": [["Zr", "1a", 0, 0, 0], ["Zr", "2d", "1/3", "2/3", 0.5], ["O", "3f", 0.4057, 0, 0]], "relaxed_in": "r²SCAN", "starting_structure": "a calculated one from the Materials Cloud three-dimensional crystals database, as copied in the data set Massive Atomic Diversity", "slab": {"atoms": 18, "thickness_A": 13.7, "surface_cell": {"a": 3.19, "b": 5.29, "gamma": 90.0}}}, "ground_state": {"method": "r²SCAN", "program": "dft", "energy_above_hull_meV_per_atom": 0, "magnetic_order": "none"}, "notes_on_the_results": {"notes": ["The remaining notes are on the crystal's structure and ground state.", "The ground state's bands, in r²SCAN, touch or overlap only slightly, and that functional can close a real gap."]}, "run_times": {"this_property": ["The learned potential PET-OMat, screening and relaxations of candidate slabs, 3 runs (at most 112 atoms): from 37 s (1 face) to 3.2 min (11 faces) on 16 vCPUs (AMD EPYC), summing to 4.7 min.", "r²SCAN relaxation in a fixed cell, 3 runs (cell with vacuum, 6 steps): from 62 s (18 atoms, 84 k-points) to 2.5 min (30 atoms, 49 k-points) on 16 vCPUs (AMD EPYC), summing to 5.8 min.", "r²SCAN single point, 3 runs (cell with vacuum): from 38 s (30 atoms, 121 k-points) to 1.7 min (30 atoms, 102 k-points) on 16 vCPUs, summing to 3.0 min.", "r²SCAN single point, 3 runs (6 atoms): from 33 s (3,025 k-points) to 44 s (2,805 k-points) on 4 vCPUs (AMD EPYC), summing to 1.9 min.", "Together these used 3.7 vCPU-hours.", "These runs were for 3 cuts of its faces together."]}}